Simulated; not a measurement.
{"subject": "Diffusion of Y along the coincidence interface of Mo(110) with Ti-terminated TiN(111)", "series": ["Solutes and the host's own atoms diffusing along the coincidence interface of Mo(110) with Ti-terminated TiN(111), in which the moving element changes", "Diffusion of Y along interfaces of Mo (bcc), in which the liner or cap changes"], "method": "Plane-wave PAW r²SCAN, at a cutoff of 510 eV, with no spin–orbit coupling, zero-point energy, tunnelling or entropy. The periodic cell has 175 sites and one defect, 7.7 Å from its images. Its size is fixed, as are the atoms at its second interface, 13.5 Å away through the Mo and 9.6 Å on the other side. The perfect crystal's cell has 128 sites, and meshes that are about as dense. A learned potential proposed the defect's forms and the hops between them, some of several atoms at once, from 4.5 Å into the Mo, where heights are negative, to 1.0 Å beyond the interface. The guest wasn't tried on the sites of the TiN or inside that, where it may lie lower. An optimiser of ours then relaxed on r²SCAN's forces the forms that might be lowest, and the forms and saddles of the lowest routes, aiming at 0.03 eV/Å, on 4 k-points and with a Gaussian smearing of 0.25 eV. Those runs had no spin. It passed by those of the host's hops that the potential, corrected by the case's DFT results, put about 0.3 eV or more under their route's top. Hops in which atoms pass from site to site in a ring round the cell were left out. Each relaxed hop was traced from end to end, in steps that move no atom by more than about 1 Å, so a short one may have no points but its ends and its top. No frequencies were calculated. Each energy is a single point on 24 k-points, with a search for lower electronic states, extrapolated from a smearing of 0.15 eV. There the program solves a few k-points and interpolates to the rest, and the search's trials take a coarser mesh. The other methods are such single points on r²SCAN's deciding structures, on 24 k-points, scaled to their own volume of Mo: PBEsol (480 eV, lengths × 0.9932) and RPBE (480 eV, lengths × 1.008). Lengths, charges and moments are r²SCAN's. A route is a chain of hops that carries Y on without end, at least partly along the named direction, and its migration barrier is its highest point over that defect's lowest form. A guest and its vacancy or extra atom travel together, within about half the cell's width, so routes on which they part are left out. Each activation energy counts from the lowest state in its own cell, so where the interface binds the mover it can have a higher one than the crystal and still carry more. An activation energy adds the cost of forming that defect from the lowest state of Y in the same cell, with the host's atoms taken from or given to the perfect crystal.", "known_errors": "In random cases without a gap, a second search, twice as hard and on another potential, changed the easiest direction's value by 0.03 eV on average (2% of the mean value), and by over 0.1 eV in 4 of 32, and the other direction's by 0.02 eV on average (1% of the mean value), and by over 0.1 eV in 3 of 32. In tests, mostly of metals' grain boundaries, a new search in a cell of about twice the area changed the easiest direction's value by 0.15 eV on average (8% of the mean value), and by over 0.1 eV in 7 of 12, and the other direction's by 0.13 eV on average (6% of the mean value), and by over 0.1 eV in 3 of 11. One ordered boundary or interface at 0 K isn't a real one, which is more disordered and has many routes.", "lab_check": "This sort missed its lab check, of activation energies along wires' interfaces. Differences between liners or caps were off by 0.39 eV, or 128% of their measured size. Real liners and caps are often amorphous, and ours are crystals.", "clean_interface": {"method": "r²SCAN", "surface_cells_of_wire_and_partner": [14, 13], "angle_between_their_shortest_lattice_vectors_deg": 0.8, "wire_strain_percent": 0, "partner_principal_strains_percent": [0.2, -2.7], "wire_thickness_A": 13.5, "partner_thickness_A": 9.7, "wire_atoms_in_a_full_layer": 14, "wire_atoms_added_at_the_interface": 0, "wires_outer_layers": [{"atoms": 14, "spacing_from_the_partners_first_layer_A": 2.35}], "pairs_across_the_interface": {"Mo-N": {"shortest_A": 3.59}, "Mo-Ti": {"shortest_A": 2.71, "within_3.77_A": {"pairs_per_nm2": 51.9, "mean_A": 3.07}}}, "work_of_separation_J_m2": 5.09, "work_of_parting_one_layer_within_the_wire_J_m2": 6.05, "found_by": "learned potentials' searches over translations and the number of the wire's atoms, with the lowest forms relaxed in r²SCAN. The orientation and termination were chosen, and the interface was kept sharp."}, "in_the_perfect_crystal": [{"defect": "Y on a site", "searched": {"PET-MAD": {"starts": 5, "forms": 1}, "r²SCAN": {"forms": 1}}, "forms": [{"form": "A", "Y": {"neighbours_A": {"Mo": [2.81, 2.81, 2.81, 2.81, 2.81, 2.81, 2.81, 2.81, 3.18, 3.19, 3.19, 3.19, 3.19, 3.19]}, "next_atom_beyond_those_A": 4.47, "Voronoi_volume_A3": 16.9, "from_the_nearest_Mo_site_A": 0.0, "Bader_charge_e": 1.23}, "over_the_lowest_form_eV": {"r²SCAN": 0.0}}], "lowest_form_over_the_lowest_state_of_Y_here_eV": {"r²SCAN": 0.0, "PBEsol": 0.0, "RPBE": 0.0}}, {"defect": "Y in place of Mo, with one Mo vacancy", "searched": {"PET-MAD": {"starts": 25, "forms": 6, "paths": 13}, "r²SCAN": {"forms": 2, "paths": 2}}, "forms": [{"form": "A", "Y": {"neighbours_A": {"Mo": [2.77, 2.77, 2.77, 2.96, 2.96, 2.96, 3.02, 3.02, 3.02, 3.17, 3.4, 3.4, 3.4]}, "next_atom_beyond_those_A": 4.04, "Voronoi_volume_A3": 19.9, "from_the_nearest_Mo_site_A": 0.46, "Bader_charge_e": 1.33}, "emptiest_Mo_site_before_it_was_emptied": {"neighbours_A": {"Mo": [2.73, 2.73, 2.73, 2.73, 2.73, 2.73, 2.73, 2.73, 3.15, 3.15, 3.15, 3.15, 3.15, 3.15]}, "next_atom_beyond_those_A": 4.46, "Voronoi_volume_A3": 15.6}, "nearest_atom_to_that_site_now_A": 2.27, "Y_to_that_A": 2.27, "over_the_lowest_form_eV": {"r²SCAN": 0.0}}, {"form": "B", "Y": {"neighbours_A": {"Mo": [2.81, 2.81, 2.81, 2.81, 2.81, 2.82, 2.83, 2.83, 3.17, 3.17, 3.18, 3.18, 3.2, 3.2]}, "next_atom_beyond_those_A": 4.45, "Voronoi_volume_A3": 16.9, "from_the_nearest_Mo_site_A": 0.02, "Bader_charge_e": 1.24}, "emptiest_Mo_site_before_it_was_emptied": {"neighbours_A": {"Mo": [2.73, 2.73, 2.73, 2.73, 2.73, 2.73, 2.73, 2.73, 3.15, 3.15, 3.15, 3.15, 3.15, 3.15]}, "next_atom_beyond_those_A": 4.46, "Voronoi_volume_A3": 15.6}, "nearest_atom_to_that_site_now_A": 2.66, "Y_to_that_A": 4.43, "over_the_lowest_form_eV": {"r²SCAN": 0.68}}], "lowest_form_over_the_lowest_state_of_Y_here_eV": {"r²SCAN": 2.39, "PBEsol": 2.39, "RPBE": 2.14}, "main_hops": [{"hop": 1, "between_forms": ["A", "A"], "atoms_that_move_A": [["Y", 1.81]], "Y_at_the_top": {"neighbours_A": {"Mo": [2.79, 2.79, 2.79, 2.79, 2.79, 2.79]}, "next_atom_beyond_those_A": 3.4, "Voronoi_volume_A3": 21.0, "Bader_charge_e": 1.33}, "top_over_its_two_ends_eV": {"r²SCAN": [0.29, 0.29]}, "top_over_the_lowest_form_eV": {"r²SCAN": 0.29}}, {"hop": 2, "between_forms": ["A", "B"], "atoms_that_move_A": [["Mo", 2.63]], "Mo_at_the_top": {"neighbours_A": {"Mo": [2.6, 2.7, 2.7, 2.72, 2.72, 2.81, 3.12, 3.13], "Y": [3.1]}, "next_atom_beyond_those_A": 3.62, "Voronoi_volume_A3": 19.3, "Bader_charge_e": 0.01}, "top_over_its_two_ends_eV": {"r²SCAN": [1.74, 1.06]}, "top_over_the_lowest_form_eV": {"r²SCAN": 1.74}}], "lowest_route_in_any_direction": {"hops_in_a_repeat": 7, "repeat_A": 2.74, "highest_hop": 2, "migration_barrier_eV": {"r²SCAN": 1.74, "PBEsol": 1.61, "RPBE": 1.56}}}, {"defect": "Y as an interstitial, or on a site beside an interstitial Mo atom", "not_calculated": "The learned potential put this defect's forms, and any routes that it found, over 1 eV above another's."}], "at_the_interface": [{"defect": "Y on a site", "searched": {"PET-MAD": {"starts": 44, "forms": 28}, "r²SCAN": {"forms": 7}}, "forms": [{"form": "A", "Y": {"height_A": -1.13, "neighbours_A": {"Ti": [2.83, 2.91, 3.44, 3.46], "Mo": [2.84, 2.84, 2.85, 2.86, 2.87, 2.87, 3.19, 3.23, 3.23, 3.25], "N": [3.58]}, "next_atom_beyond_those_A": 4.14, "Voronoi_volume_A3": 18.1, "from_the_nearest_Mo_site_A": 0.04, "Bader_charge_e": 1.15}, "over_the_lowest_form_eV": {"r²SCAN": 0.0}}, {"form": "B", "Y": {"height_A": -1.13, "neighbours_A": {"Mo": [2.84, 2.86, 2.86, 2.86, 2.87, 2.87, 3.2, 3.22, 3.22, 3.23], "Ti": [2.85, 2.88, 3.32, 3.57], "N": [3.63]}, "next_atom_beyond_those_A": 4.1, "Voronoi_volume_A3": 18.1, "from_the_nearest_Mo_site_A": 0.05, "Bader_charge_e": 1.15}, "over_the_lowest_form_eV": {"r²SCAN": 0.02}}, {"form": "C", "Y": {"height_A": -1.14, "neighbours_A": {"Ti": [2.76, 3.05, 3.19], "Mo": [2.8, 2.83, 2.84, 2.85, 2.85, 2.87, 3.19, 3.22, 3.23, 3.26]}, "next_atom_beyond_those_A": 3.53, "Voronoi_volume_A3": 17.9, "from_the_nearest_Mo_site_A": 0.1, "Bader_charge_e": 1.15}, "over_the_lowest_form_eV": {"r²SCAN": 0.04}}], "lowest_form_over_the_lowest_state_of_Y_here_eV": {"r²SCAN": 0.0, "PBEsol": 0.0, "RPBE": 0.0}}, {"defect": "Y in place of Mo, with one Mo vacancy", "searched": {"PET-MAD": {"starts": 312, "forms": 311, "paths": 728}, "r²SCAN": {"forms": 37, "paths": 18, "further_tops_looked_at": 12}}, "forms": [{"form": "A", "Y": {"height_A": -1.16, "neighbours_A": {"Ti": [2.77, 3.01, 3.45, 3.5], "Mo": [2.81, 2.81, 2.93, 2.97, 3.03, 3.09, 3.17, 3.41, 3.42], "N": [3.62]}, "next_atom_beyond_those_A": 4.01, "Voronoi_volume_A3": 20.7, "from_the_nearest_Mo_site_A": 0.39, "Bader_charge_e": 1.22}, "emptiest_Mo_site_before_it_was_emptied": {"height_A": -1.2, "neighbours_A": {"Mo": [2.66, 2.69, 2.71, 2.71, 2.73, 2.75, 3.13, 3.14, 3.15, 3.22], "Ti": [2.72, 3.0, 3.15]}, "next_atom_beyond_those_A": 3.6, "Voronoi_volume_A3": 16.1}, "nearest_atom_to_that_site_now_A": 2.35, "Y_to_that_A": 2.35, "over_the_lowest_form_eV": {"r²SCAN": 0.0}}, {"form": "B", "Y": {"height_A": -1.17, "neighbours_A": {"Mo": [2.76, 2.76, 2.98, 2.99, 3.0, 3.11, 3.22, 3.43], "Ti": [2.87, 2.92, 3.36]}, "next_atom_beyond_those_A": 3.55, "Voronoi_volume_A3": 20.9, "from_the_nearest_Mo_site_A": 0.45}, "emptiest_Mo_site_before_it_was_emptied": {"height_A": -1.21, "neighbours_A": {"Mo": [2.68, 2.68, 2.69, 2.71, 2.74, 2.75, 3.12, 3.14, 3.19, 3.22], "Ti": [2.73, 3.05, 3.12]}, "next_atom_beyond_those_A": 3.61, "Voronoi_volume_A3": 16.2}, "nearest_atom_to_that_site_now_A": 2.23, "Y_to_that_A": 2.23, "over_the_lowest_form_eV": {"r²SCAN": 0.03}}, {"form": "C", "Y": {"height_A": -1.16, "neighbours_A": {"Mo": [2.8, 2.81, 2.94, 2.97, 3.02, 3.09, 3.19, 3.42, 3.42], "Ti": [2.81, 2.98, 3.34, 3.62], "N": [3.59]}, "next_atom_beyond_those_A": 4.02, "Voronoi_volume_A3": 20.7, "from_the_nearest_Mo_site_A": 0.42, "Bader_charge_e": 1.22}, "emptiest_Mo_site_before_it_was_emptied": {"height_A": -1.18, "neighbours_A": {"Mo": [2.67, 2.71, 2.72, 2.72, 2.74, 2.76, 3.12, 3.13, 3.16, 3.19], "Ti": [2.71, 2.9, 3.24]}, "next_atom_beyond_those_A": 3.59, "Voronoi_volume_A3": 16.1}, "nearest_atom_to_that_site_now_A": 2.33, "Y_to_that_A": 2.33, "over_the_lowest_form_eV": {"r²SCAN": 0.08}}, {"form": "D", "Y": {"height_A": -1.15, "neighbours_A": {"Mo": [2.81, 2.82, 2.89, 2.94, 3.03, 3.1, 3.22, 3.28, 3.3], "Ti": [2.86, 2.91, 3.3, 3.55], "N": [3.66]}, "next_atom_beyond_those_A": 4.1, "Voronoi_volume_A3": 19.6, "from_the_nearest_Mo_site_A": 0.11, "Bader_charge_e": 1.16}, "emptiest_Mo_site_before_it_was_emptied": {"height_A": -1.19, "neighbours_A": {"Mo": [2.68, 2.7, 2.72, 2.73, 2.74, 2.76, 3.12, 3.15, 3.2, 3.22], "Ti": [2.74, 2.94, 3.27]}, "next_atom_beyond_those_A": 3.61, "Voronoi_volume_A3": 16.4}, "nearest_atom_to_that_site_now_A": 2.07, "Y_to_that_A": 3.19, "over_the_lowest_form_eV": {"r²SCAN": 0.96}}, {"form": "E", "Y": {"height_A": -1.13, "neighbours_A": {"Ti": [2.77, 3.02, 3.29, 3.63], "Mo": [2.83, 2.84, 2.86, 2.89, 2.89, 3.15, 3.17, 3.23, 3.31], "N": [3.56]}, "next_atom_beyond_those_A": 4.15, "Voronoi_volume_A3": 19.4, "from_the_nearest_Mo_site_A": 0.13, "Bader_charge_e": 1.14}, "emptiest_Mo_site_before_it_was_emptied": {"height_A": -1.17, "neighbours_A": {"Mo": [2.71, 2.72, 2.72, 2.74, 2.75, 2.78], "Ti": [2.79, 2.84]}, "next_atom_beyond_those_A": 3.14, "Voronoi_volume_A3": 16.5}, "nearest_atom_to_that_site_now_A": 2.23, "Y_to_that_A": 3.14, "over_the_lowest_form_eV": {"r²SCAN": 1.22}}], "lowest_form_over_the_lowest_state_of_Y_here_eV": {"r²SCAN": 1.89, "PBEsol": 1.95, "RPBE": 1.72}, "main_hops": [{"hop": 1, "between_forms": ["one that isn't listed", "one that isn't listed"], "atoms_that_move_A": [["Mo", 2.9]], "Mo_at_the_top": {"height_A": -2.42, "neighbours_A": {"Mo": [2.55, 2.62, 2.66, 2.74, 2.78], "Y": [2.77]}, "next_atom_beyond_those_A": 3.26, "Voronoi_volume_A3": 19.8, "Bader_charge_e": -0.11}, "top_over_the_lowest_form_eV": {"r²SCAN": 2.3}}, {"hop": 2, "between_forms": ["one that isn't listed", "one that isn't listed"], "atoms_that_move_A": [["Mo", 2.95]], "Mo_at_the_top": {"height_A": -2.44, "neighbours_A": {"Mo": [2.54, 2.59, 2.66, 2.74, 2.8], "Y": [2.77]}, "next_atom_beyond_those_A": 3.25, "Voronoi_volume_A3": 19.9, "Bader_charge_e": -0.11}, "top_over_the_lowest_form_eV": {"r²SCAN": 2.35}}, {"hop": 3, "between_forms": ["D", "E"], "atoms_that_move_A": [["Y", 3.12], ["Mo", 1.13]], "Y_at_the_top": {"height_A": -1.22, "neighbours_A": {"Mo": [2.55, 2.61, 2.66], "Ti": [2.94, 2.94]}, "next_atom_beyond_those_A": 3.44, "Voronoi_volume_A3": 22.3, "Bader_charge_e": 1.12}, "top_over_its_two_ends_eV": {"r²SCAN": [1.5, 1.24]}, "top_over_the_lowest_form_eV": {"r²SCAN": 2.46}}], "lowest_route_along_[-111]": {"hops_in_a_repeat": 15, "repeat_A": {"[-111]": 7.28, "[1-12]": 2.57}, "highest_hop": 3, "migration_barrier_eV": {"r²SCAN": 2.46, "PBEsol": 2.42, "RPBE": 2.34}}, "lowest_route_along_[1-12]": {"hops_in_a_repeat": 15, "repeat_A": {"[-111]": 7.28, "[1-12]": 2.57}, "highest_hop": 3, "migration_barrier_eV": {"r²SCAN": 2.46, "PBEsol": 2.42, "RPBE": 2.34}}}, {"defect": "Y as an interstitial, or on a site beside an interstitial Mo atom", "not_calculated": "The learned potential put this defect's forms, and any routes that it found, over 1 eV above another's."}], "result": {"in the perfect crystal": {"carried_in_r²SCAN_by": "Y in place of Mo, with one Mo vacancy", "activation_energy_eV": {"r²SCAN": 4.13, "PBEsol": 3.99, "RPBE": 3.71}}, "along [-111]": {"carried_in_r²SCAN_by": "Y in place of Mo, with one Mo vacancy", "activation_energy_eV": {"r²SCAN": 4.35, "PBEsol": 4.37, "RPBE": 4.06}}, "along [1-12]": {"carried_in_r²SCAN_by": "Y in place of Mo, with one Mo vacancy", "activation_energy_eV": {"r²SCAN": 4.35, "PBEsol": 4.37, "RPBE": 4.06}}, "segregation_energy_eV_negative_if_bound": {"r²SCAN": -0.14, "PBEsol": -0.14, "RPBE": -0.12}, "easiest_top_over_the_lowest_state_in_the_perfect_crystal_eV": {"r²SCAN": 4.21, "PBEsol": 4.24, "RPBE": 3.94}, "easiest_direction_less_the_perfect_crystal_eV": {"r²SCAN": 0.22, "PBEsol": 0.38, "RPBE": 0.35}, "agreement": "The methods agree on the sign. In r²SCAN, PBEsol and RPBE the activation energy is higher along the interface. They span 0.16 eV, or 42% of the largest.", "with_the_segregation_energy_counted": {"about": "That difference plus the segregation energy is the change in the activation energy of the flux of Y, while it's dilute and in equilibrium with the perfect crystal. A strongly bound one soon fills its sites, and then gains less.", "easiest_direction_less_the_perfect_crystal_eV": {"r²SCAN": 0.09, "PBEsol": 0.24, "RPBE": 0.24}, "agreement": "The methods agree on the sign. In r²SCAN, PBEsol and RPBE that flux has a higher activation energy along the interface. They span 0.15 eV, or 62% of the largest."}, "log10_rates": {"about": "The common logarithm of (kT/h) exp(−E/kT), per second, with that activation energy as E. The prefactor is assumed, and entropies and correlation are left out, so it may be off by a few powers of ten.", "at_100_C": {"easiest direction": {"r²SCAN": -45.9, "PBEsol": -46.1, "RPBE": -41.9, "spread": 4.2}, "perfect crystal": {"r²SCAN": -42.9, "PBEsol": -41.0, "RPBE": -37.2, "spread": 5.7}}, "at_400_C": {"easiest direction": {"r²SCAN": -19.4, "PBEsol": -19.6, "RPBE": -17.2, "spread": 2.4}, "perfect crystal": {"r²SCAN": -17.8, "PBEsol": -16.7, "RPBE": -14.6, "spread": 3.2}}}}, "structures": {"of": "Y in place of Mo, with one Mo vacancy, at the interface, relaxed in r²SCAN", "cell_A": [[7.2762, 2.5725, 0.0], [-1.819, 12.8626, 0.0], [1.4082, 1.3979, 23.1221]], "interface_at_z_A": 11.56, "symbols": "N N N N N N N N N N N N N Ti Ti Ti Ti Ti Ti Ti Ti Ti Ti Ti Ti Ti Mo Mo Mo Mo Mo Mo Mo Mo Mo Mo Mo Mo Mo Mo Ti Ti Ti Ti Ti Ti Ti Ti Ti Ti Ti Ti Ti N N N N N N N N N N N N N Ti Ti Ti Ti Ti Ti Ti Ti Ti Ti Ti Ti Ti N N N N N N N N N N N N N Ti Ti Ti Ti Ti Ti Ti Ti Ti Ti Ti Ti Ti Mo Mo Mo Mo Mo Mo Mo Mo Mo Mo Mo Mo Mo Mo Mo Mo Mo Mo Mo Mo Mo Mo Mo Mo Mo Mo Mo Mo Mo Mo Mo Mo Mo Mo Mo Mo Mo Mo Mo Mo Mo Mo Mo Mo Mo Mo Mo Mo Mo Mo Mo Mo Mo Mo Mo Mo Mo Mo Mo Mo Mo Mo Mo Mo Mo Mo Mo Mo Y", "lowest_form_A": [[0.02, 13.75, 18.85], [1.5, 11.16, 18.86], [6.19, 3.46, 18.85], [5.85, 13.73, 18.86], [7.36, 11.15, 18.87], [1.68, 6.02, 18.86], [2.94, 13.74, 18.85], [4.42, 11.15, 18.86], [5.99, 8.58, 18.86], [7.6, 6.03, 18.85], [3.03, 8.58, 18.87], [4.64, 6.02, 18.85], [3.26, 3.46, 18.85], [1.85, 2.61, 20.04], [1.47, 12.88, 20.05], [6.18, 5.19, 20.03], [5.85, 15.46, 20.05], [-0.0, 10.3, 20.05], [1.55, 7.74, 20.03], [4.77, 2.6, 20.05], [4.37, 12.88, 20.05], [5.86, 10.31, 20.04], [7.5, 7.76, 20.02], [2.92, 10.3, 20.05], [4.52, 7.74, 20.02], [3.21, 5.19, 20.02], [-0.44, 14.19, 22.39], [3.23, 3.9, 22.43], [2.43, 6.52, 22.39], [1.53, 9.12, 22.4], [0.56, 11.66, 22.37], [5.93, 3.9, 22.41], [5.13, 6.5, 22.4], [4.26, 9.12, 22.4], [3.32, 11.68, 22.38], [2.31, 14.2, 22.38], [7.82, 6.48, 22.42], [6.98, 9.1, 22.39], [6.07, 11.69, 22.39], [5.07, 14.22, 22.37], [4.39, 12.88, 12.74], [6.02, 10.3, 12.78], [1.47, 12.89, 12.75], [3.05, 10.32, 12.77], [4.68, 7.74, 12.74], [6.18, 5.17, 12.72], [0.03, 10.33, 12.88], [1.72, 7.72, 12.76], [3.28, 5.16, 12.73], [4.71, 2.6, 12.73], [0.35, 5.17, 12.73], [1.81, 2.59, 12.71], [5.77, 15.47, 12.72], [2.97, 12.03, 13.94], [4.55, 9.46, 13.93], [0.01, 12.05, 13.9], [1.59, 9.47, 13.93], [3.18, 6.9, 13.92], [4.7, 4.32, 13.93], [5.91, 12.03, 13.96], [0.23, 6.9, 13.92], [1.78, 4.32, 13.92], [3.27, 1.74, 13.93], [6.13, 6.9, 13.92], [7.62, 4.32, 13.92], [4.36, 14.6, 13.94], [2.92, 13.74, 15.14], [4.48, 11.18, 15.15], [-0.01, 13.73, 15.12], [1.52, 11.17, 15.14], [3.08, 8.62, 15.13], [4.64, 6.04, 15.13], [5.86, 13.76, 15.14], [0.16, 8.6, 15.16], [1.7, 6.04, 15.14], [3.22, 3.46, 15.13], [6.04, 8.61, 15.14], [7.58, 6.04, 15.13], [6.15, 3.46, 15.13], [1.48, 12.89, 16.4], [3.02, 10.31, 16.4], [5.83, 15.46, 16.4], [0.07, 10.32, 16.41], [1.64, 7.74, 16.4], [3.2, 5.17, 16.38], [4.41, 12.89, 16.4], [5.96, 10.31, 16.4], [7.53, 7.74, 16.39], [1.79, 2.6, 16.39], [4.58, 7.74, 16.39], [6.14, 5.17, 16.38], [4.72, 2.6, 16.39], [1.47, 14.6, 17.66], [2.97, 12.02, 17.66], [7.63, 4.32, 17.65], [0.05, 12.02, 17.66], [1.56, 9.44, 17.65], [3.12, 6.87, 17.64], [4.4, 14.6, 17.66], [5.91, 12.02, 17.66], [7.45, 9.44, 17.65], [1.75, 4.31, 17.65], [4.5, 9.43, 17.65], [6.08, 6.88, 17.65], [4.69, 4.31, 17.65], [4.59, 14.11, 1.47], [0.95, 1.24, 1.49], [0.05, 3.82, 1.52], [6.44, 8.96, 1.49], [5.52, 11.54, 1.46], [1.86, 14.1, 1.48], [2.77, 3.82, 1.52], [1.89, 6.39, 1.5], [0.97, 8.97, 1.47], [0.04, 11.54, 1.46], [5.49, 3.81, 1.5], [4.61, 6.39, 1.52], [3.71, 8.97, 1.48], [2.78, 11.54, 1.46], [3.68, 12.83, 3.68], [5.5, 15.4, 3.7], [6.42, 5.1, 3.72], [5.51, 7.67, 3.71], [4.6, 10.24, 3.69], [0.95, 12.82, 3.7], [1.87, 2.53, 3.73], [0.96, 5.1, 3.72], [0.05, 7.67, 3.7], [-0.86, 10.25, 3.68], [4.59, 2.53, 3.71], [3.69, 5.1, 3.72], [2.78, 7.67, 3.7], [1.87, 10.24, 3.68], [2.77, 11.53, 5.92], [4.57, 14.11, 5.92], [5.5, 3.8, 5.96], [4.59, 6.39, 5.95], [3.7, 8.95, 5.91], [0.03, 11.54, 5.9], [0.95, 1.24, 5.96], [0.05, 3.81, 5.96], [6.42, 8.96, 5.94], [5.49, 11.54, 5.9], [1.85, 14.1, 5.96], [2.77, 3.81, 5.97], [1.87, 6.38, 5.94], [0.96, 8.95, 5.89], [1.89, 10.28, 8.02], [3.69, 12.85, 8.13], [4.6, 2.53, 8.19], [3.68, 5.09, 8.18], [2.73, 7.67, 8.16], [-0.9, 10.25, 8.04], [5.54, 15.38, 8.19], [6.41, 5.09, 8.19], [5.48, 7.66, 8.17], [4.57, 10.23, 8.1], [0.97, 12.8, 8.18], [1.87, 2.51, 8.2], [0.94, 5.09, 8.19], [-0.01, 7.66, 8.11], [2.81, 11.62, 10.34], [1.94, 14.13, 10.4], [2.76, 3.81, 10.41], [1.8, 6.32, 10.37], [5.24, 11.51, 10.36], [4.72, 14.15, 10.36], [5.53, 3.8, 10.4], [4.53, 6.35, 10.39], [3.69, 8.93, 10.36], [1.02, 1.23, 10.39], [7.27, 6.34, 10.4], [6.34, 8.93, 10.38], [0.75, 9.32, 10.4]], "top_of_the_easiest_route_A": [[0.02, 13.75, 18.85], [1.5, 11.16, 18.86], [6.19, 3.46, 18.85], [5.85, 13.73, 18.86], [7.36, 11.15, 18.87], [1.68, 6.02, 18.86], [2.94, 13.74, 18.85], [4.42, 11.15, 18.86], [5.99, 8.58, 18.86], [7.6, 6.03, 18.85], [3.03, 8.58, 18.87], [4.64, 6.02, 18.85], [3.26, 3.46, 18.85], [1.85, 2.61, 20.04], [1.47, 12.88, 20.05], [6.18, 5.19, 20.03], [5.85, 15.46, 20.05], [-0.0, 10.3, 20.05], [1.55, 7.74, 20.03], [4.77, 2.6, 20.05], [4.37, 12.88, 20.05], [5.86, 10.31, 20.04], [7.5, 7.76, 20.02], [2.92, 10.3, 20.05], [4.52, 7.74, 20.02], [3.21, 5.19, 20.02], [-0.44, 14.19, 22.39], [3.23, 3.9, 22.43], [2.43, 6.52, 22.39], [1.53, 9.12, 22.4], [0.56, 11.66, 22.37], [5.93, 3.9, 22.41], [5.13, 6.5, 22.4], [4.26, 9.12, 22.4], [3.32, 11.68, 22.38], [2.31, 14.2, 22.38], [7.82, 6.48, 22.42], [6.98, 9.1, 22.39], [6.07, 11.69, 22.39], [5.07, 14.22, 22.37], [4.38, 12.87, 12.74], [6.05, 10.3, 12.84], [1.43, 12.89, 12.78], [3.02, 10.33, 12.87], [4.67, 7.75, 12.73], [6.19, 5.16, 12.72], [0.13, 10.31, 12.77], [1.67, 7.74, 12.78], [3.28, 5.19, 12.72], [4.7, 2.6, 12.73], [0.35, 5.16, 12.77], [1.81, 2.6, 12.72], [5.78, 15.44, 12.72], [2.96, 12.03, 13.96], [4.56, 9.47, 13.95], [0.02, 12.02, 13.94], [1.59, 9.45, 13.97], [3.18, 6.9, 13.92], [4.7, 4.32, 13.92], [5.92, 12.05, 13.9], [0.23, 6.88, 13.96], [1.79, 4.32, 13.93], [3.26, 1.74, 13.94], [6.11, 6.9, 13.91], [7.62, 4.31, 13.92], [4.36, 14.59, 13.92], [2.92, 13.74, 15.14], [4.49, 11.17, 15.16], [-0.02, 13.75, 15.13], [1.53, 11.18, 15.17], [3.1, 8.6, 15.15], [4.64, 6.04, 15.13], [5.86, 13.73, 15.12], [0.14, 8.61, 15.16], [1.71, 6.04, 15.15], [3.23, 3.46, 15.13], [6.03, 8.6, 15.15], [7.57, 6.03, 15.13], [6.15, 3.45, 15.12], [1.48, 12.89, 16.41], [3.02, 10.31, 16.41], [5.83, 15.46, 16.39], [0.07, 10.31, 16.41], [1.64, 7.74, 16.4], [3.2, 5.17, 16.39], [4.42, 12.89, 16.4], [5.96, 10.31, 16.41], [7.54, 7.74, 16.39], [1.79, 2.6, 16.39], [4.58, 7.74, 16.4], [6.14, 5.17, 16.38], [4.72, 2.6, 16.39], [1.47, 14.6, 17.66], [2.98, 12.02, 17.66], [7.63, 4.32, 17.66], [0.05, 12.02, 17.66], [1.56, 9.44, 17.66], [3.13, 6.87, 17.65], [4.4, 14.6, 17.66], [5.9, 12.02, 17.66], [7.45, 9.44, 17.65], [1.75, 4.31, 17.65], [4.5, 9.44, 17.66], [6.08, 6.88, 17.65], [4.7, 4.31, 17.65], [4.59, 14.11, 1.46], [0.95, 1.24, 1.48], [0.05, 3.82, 1.52], [6.44, 8.97, 1.48], [5.52, 11.55, 1.46], [1.86, 14.11, 1.48], [2.77, 3.82, 1.5], [1.89, 6.39, 1.5], [0.97, 8.97, 1.46], [0.04, 11.54, 1.46], [5.5, 3.82, 1.5], [4.61, 6.39, 1.51], [3.71, 8.97, 1.47], [2.78, 11.55, 1.46], [3.68, 12.83, 3.69], [5.5, 15.4, 3.7], [6.42, 5.1, 3.71], [5.51, 7.68, 3.7], [4.6, 10.25, 3.67], [0.94, 12.83, 3.68], [1.87, 2.53, 3.72], [0.97, 5.1, 3.7], [0.06, 7.68, 3.7], [-0.86, 10.26, 3.68], [4.59, 2.53, 3.7], [3.69, 5.11, 3.71], [2.77, 7.68, 3.7], [1.86, 10.26, 3.69], [2.73, 11.56, 5.89], [4.57, 14.11, 5.93], [5.5, 3.82, 5.94], [4.61, 6.4, 5.94], [3.68, 8.96, 5.87], [0.02, 11.53, 5.94], [0.94, 1.24, 5.94], [0.05, 3.83, 5.94], [6.46, 8.95, 5.89], [5.51, 11.55, 5.86], [1.85, 14.11, 5.94], [2.78, 3.83, 5.94], [1.88, 6.41, 5.95], [0.95, 8.97, 5.93], [1.84, 10.25, 8.17], [3.67, 12.81, 8.14], [4.58, 2.54, 8.15], [3.7, 5.12, 8.18], [2.8, 7.74, 8.18], [-0.92, 10.2, 8.16], [5.47, 15.39, 8.16], [6.42, 5.11, 8.16], [5.5, 7.69, 8.15], [4.59, 10.24, 7.8], [0.92, 12.83, 8.13], [1.86, 2.54, 8.16], [0.99, 5.11, 8.15], [0.04, 7.68, 8.17], [0.85, 8.94, 10.37], [2.3, 11.66, 10.5], [1.85, 14.16, 10.39], [2.79, 3.82, 10.39], [1.96, 6.41, 10.38], [4.54, 14.1, 10.32], [5.51, 3.83, 10.4], [4.6, 6.41, 10.34], [-0.14, 11.52, 10.36], [0.94, 1.27, 10.39], [7.35, 6.36, 10.39], [6.74, 8.82, 10.48], [4.51, 10.27, 10.34]]}, "run_times": ["search for forms and paths on the learned potential PET-MAD, 19 runs (127 to 175 atoms): 2 to 2,747 s each on 8 vCPUs (AMD EPYC, Intel Xeon).", "search for forms and paths on the learned potential PET-MAD, 2 runs (174 to 176 atoms): 3,879 to 11,265 s each on 16 vCPUs (AMD EPYC).", "force constants on the learned potential PET-MAD, from which DFT's optimiser starts, 19 runs (174 to 175 atoms): 36 to 337 s each on 8 vCPUs (AMD EPYC, Intel Xeon).", "r²SCAN relaxations of forms, paths and saddles in the DFT code, 20 runs (174 to 175 atoms): 20 to 283 s each on one H100.", "r²SCAN single point, with a search for lower electronic states, in the DFT code, 16 runs (127 to 175 atoms): 38 to 69 s each on one H100.", "PBEsol stresses of the perfect crystal, for its lattice, in the DFT code (1 atoms): 5 s on 16 vCPUs (AMD EPYC).", "PBEsol single point, with a search for lower electronic states, in the DFT code, 8 runs (127 to 175 atoms): 28 to 42 s each on one H100.", "RPBE stresses of the perfect crystal, for its lattice, in the DFT code (1 atoms): 4 s on 16 vCPUs (AMD EPYC).", "RPBE single point, with a search for lower electronic states, in the DFT code, 8 runs (127 to 175 atoms): 20 to 36 s each on one H100.", "r²SCAN single point, with a search for lower electronic states, in the DFT code (175 atoms): 56 s on one H200.", "PBEsol single point, with a search for lower electronic states, in the DFT code (175 atoms): 27 s on one H200.", "RPBE single point, with a search for lower electronic states, in the DFT code (175 atoms): 27 s on one H200.", "r²SCAN relaxations of forms, paths and saddles in the DFT code, 5 runs (127 to 128 atoms): 575 to 1,664 s each on 8 vCPUs (AMD EPYC 9755).", "r²SCAN single point, with a search for lower electronic states, in the DFT code (128 atoms): 387 s on 16 vCPUs (AMD EPYC).", "PBEsol single point, with a search for lower electronic states, in the DFT code (128 atoms): 217 s on 16 vCPUs (AMD EPYC).", "RPBE single point, with a search for lower electronic states, in the DFT code (128 atoms): 160 s on 16 vCPUs (AMD EPYC)."]}